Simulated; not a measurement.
{"formula": "Cs3MnF5", "space_group": "I4/mcm", "property": "effective masses", "method": {"name": "r²SCAN+U without spin–orbit coupling or phonons, as the bare bands' conductivity masses, averaged over each edge's carriers at 300 K", "program": "The DFT code and BoltzTraP2 26.3.1"}, "notes": ["A carrier's mass is the harmonic mean over directions.", "The distance to the next band is the least at one k-point, among the states within 0.1 eV of the edge.", "The moments are held in their order, which a real crystal may have lost at 300 K. Another order, even of nearly the same energy, can halve or double a heavy mass.", "Values are capped at 50 mₑ. A heavier mass is only rough, and the interpolation's noise can make it far too light.", "These masses can depend strongly on the U, and with the same U two codes differed by a quarter in one of our tests. Real carriers in such a crystal may hop as small polarons, which are left out.", "Coordinates of k are in the reciprocal axes of the conventional cell.", "The remaining notes are on the crystal's structure and ground state.", "In our tests on five chlorides and bromides, the gap in r²SCAN with a U was up to 1.5 eV too narrow. We have tested no fluoride, whose gap may be several eV too narrow.", "r²SCAN+U can choose the wrong magnetic order, or give one to a crystal that really has none."], "caution": "Some of these results are doubtful; see the notes after them.", "structure": {"cell": {"a": 7.955, "c": 12.97}, "sites": [["Cs", "4a", 0, 0, 0.25], ["Cs", "8h", 0.1751, 0.6751, 0], ["Mn", "4b", 0, 0.5, 0.25], ["F", "4c", 0, 0, 0], ["F", "16l", 0.1393, 0.6393, 0.343]], "relaxed_in": "r²SCAN+U (U = 1.7 eV on Mn)", "starting_structure": "a calculated one from the Alexandria database"}, "values": {"electron_mass_mₑ": 0.54, "electron_masses_by_direction_mₑ": {"in the ab plane": 0.56, "along c": 0.5}, "electron_density_of_states_mass_mₑ": 0.53, "effective_density_of_conduction_states_at_300_K_per_cm3": 9.7e+18, "conduction_bottom_at": "Γ", "distance_to_the_next_conduction_band_of_its_spin_eV": 1.22, "hole_mass_mₑ": "over 50", "hole_masses_by_direction_mₑ": {"in the ab plane": "over 50", "along c": "over 50"}, "hole_density_of_states_mass_mₑ": 34, "effective_density_of_valence_states_at_300_K_per_cm3": 5e+21, "valence_top_at": "zone-boundary point k = (0, 0, 1)", "distance_to_the_next_valence_band_of_its_spin_eV": 0.0}, "ground_state": {"method": "r²SCAN+U", "program": "dft", "energy_above_hull_meV_per_atom": 63, "magnetic_order": "antiferromagnetic", "kind_of_order_is_decided_in_this_method": false}, "notes_on_the_results": {"notes": ["Holes, whose edge lies at the zone-boundary point k = (0, 0, 1): 190 mₑ in the ab plane and 76 along c, with a harmonic mean of 130. Their density-of-states mass, with all bands and valleys, is 34.3 mₑ. Two bands of one spin meet at the edge, to within 5 meV.", "The remaining notes are on the crystal's structure and ground state.", "The magnetic order is undecided, since the lowest states are too close to rank with confidence.", "The gap depends on the order: in r²SCAN+U and on the same k-points, another state, with a net moment of 5.0 μB per formula unit, has a gap that is 0.22 eV narrower."], "on_the_method": {"known_error": "We have no test on magnets or on bands as narrow as its holes', whose masses depend strongly on the functional and the U, and whose real carriers often hop as small polarons."}}, "run_times": {"this_property": ["r²SCAN+U single point with band energies, 6 runs (18 atoms, 5×5×5 k-mesh, spin-polarised): from 30 s (bands at 3 k-points) to 3.6 min (bands at 320 k-points) on 16 vCPUs (Intel Xeon), summing to 8.6 min.", "BoltzTraP2, band interpolation and Boltzmann transport (18 atoms, 8 bands, 96 irreducible k-points): 7 s on 4 vCPUs (AMD EPYC).", "Together these used 2.3 vCPU-hours."]}}